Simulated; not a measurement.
{"material": "amorphous Si₄₂N₃₂H₂₆ at 2.024 g/cm³", "nominal_atomic_percent": {"H": 26.0, "N": 32.0, "Si": 42.0}, "how_its_cells_were_made": "Learned potentials (NEPs) cooled 6 melts of about 123 atoms (starting temperature 3400 to 4000 K) at 7.5 to 33 K/ps, at the stated density. Of several coolings of each, the amorphous one of lowest energy was annealed by the learned potential PET-MAD. The amorphous ones were 4 from NEP89 and 2 from the NEP fitted to PBEsol. VASP, in r²SCAN+rVV10 without spin, then relaxed each glass's atoms at 0 K. Springs hindered gas molecules from forming while it was hot. The density is an input. So fast a quench leaves far more dangling bonds than a real film has, and the composition may really crystallise or unmix.", "cell": "Number 1 of 6. One cell's values scatter about the glass's.", "atoms_in_the_cell": {"H": 32, "N": 40, "Si": 52}, "structure": {"method": "A learned potential's quench, last relaxed in r²SCAN+rVV10 by our DFT code.", "cubic_cell_side_angstrom": 11.898, "positions_angstrom": {"H": [[9.51, 1.31, 0.1], [4.5, 2.4, 9.2], [5.47, 1.41, 2.72], [3.93, 2.21, 6.98], [0.83, 0.23, 10.83], [7.73, 9.07, 5.33], [8.31, 10.4, 8.26], [1.19, 6.91, 8.48], [8.39, 10.68, 0.87], [8.99, 9.97, 10.99], [7.92, 3.23, 9.92], [5.08, 10.73, 4.57], [7.3, 7.08, 8.03], [1.18, 2.96, 5.37], [7.7, 2.86, 2.73], [7.59, 4.02, 5.45], [8.08, 11.21, 5.37], [0.86, 3.25, 8.08], [11.6, 10.08, 9.14], [0.99, 1.42, 6.04], [6.68, 11.16, 10.95], [11.63, 5.45, 9.15], [9.57, 11.12, 3.85], [4.44, 1.57, 11.04], [1.62, 8.55, 4.11], [11.01, 9.15, 5.2], [7.56, 4.69, 7.36], [7.89, 1.74, 4.37], [4.93, 10.94, 6.95], [1.27, 5.55, 4.28], [5.49, 5.16, 6.84], [8.68, 2.28, 6.58]], "N": [[9.55, 9.19, 10.66], [9.61, 8.42, 1.45], [8.95, 11.66, 5.65], [2.42, 11.43, 6.07], [2.63, 3.18, 1.31], [10.52, 4.9, 4.44], [5.31, 4.94, 3.15], [0.55, 3.36, 3.06], [0.08, 6.82, 6.11], [3.02, 4.27, 4.27], [9.83, 3.94, 11.65], [4.94, 2.06, 2.15], [7.29, 9.32, 2.78], [9.32, 10.39, 8.15], [0.11, 2.02, 0.65], [9.76, 5.69, 1.66], [9.3, 6.41, 6.53], [7.66, 4.82, 4.83], [0.54, 11.66, 4.02], [10.48, 9.15, 6.06], [9.93, 10.64, 3.03], [2.34, 5.18, 6.91], [10.57, 7.79, 8.52], [8.77, 7.11, 3.86], [0.5, 4.84, 0.52], [11.39, 11.76, 6.64], [10.74, 6.75, 11.2], [9.06, 5.52, 9.3], [0.2, 11.03, 1.18], [3.24, 2.91, 6.75], [2.62, 1.43, 3.59], [5.06, 4.27, 0.54], [10.53, 1.94, 4.7], [7.63, 5.13, 11.87], [6.07, 7.25, 4.51], [9.88, 3.12, 2.14], [2.66, 0.55, 0.76], [11.5, 7.23, 3.23], [7.35, 3.5, 2.03], [5.13, 4.97, 5.9]], "Si": [[8.64, 4.38, 1.32], [10.28, 9.39, 9.14], [9.07, 5.75, 4.94], [7.45, 8.21, 4.15], [1.88, 2.99, 4.09], [3.51, 10.52, 7.13], [11.69, 0.77, 5.19], [5.96, 5.55, 11.67], [8.97, 1.48, 5.36], [5.73, 9.48, 1.9], [10.53, 6.38, 9.53], [4.87, 7.52, 0.81], [10.79, 3.35, 3.58], [4.25, 7.27, 8.96], [11.67, 10.63, 2.82], [10.32, 2.42, 0.65], [0.59, 9.41, 0.5], [11.84, 6.08, 4.5], [10.79, 5.37, 0.33], [9.89, 7.12, 2.56], [4.34, 7.7, 4.62], [2.27, 3.74, 7.94], [3.45, 4.04, 11.89], [3.75, 0.29, 11.29], [1.16, 0.14, 7.18], [6.1, 5.49, 4.56], [2.01, 9.36, 10.57], [0.85, 8.41, 2.79], [3.54, 4.37, 5.89], [3.67, 5.58, 3.32], [2.74, 7.0, 1.77], [2.11, 7.15, 9.9], [5.65, 3.67, 2.02], [2.54, 11.24, 9.23], [2.31, 11.7, 4.29], [10.47, 8.36, 11.85], [10.02, 10.71, 6.63], [5.46, 5.34, 9.39], [0.92, 3.38, 1.38], [8.47, 4.46, 10.53], [10.56, 7.58, 6.8], [3.27, 1.7, 1.97], [4.13, 9.99, 3.65], [4.34, 8.79, 10.77], [0.92, 0.49, 0.4], [1.91, 5.79, 11.87], [8.21, 5.92, 7.83], [1.62, 6.72, 6.91], [5.49, 10.64, 11.68], [8.79, 9.83, 2.02], [3.51, 8.15, 6.85], [3.82, 3.66, 9.65]]}}, "density": {"method": "It's an input.", "g_per_cm3": 2.02}, "pressure": {"method": "The static pressure at that density, in r²SCAN+rVV10 by our DFT code.", "known_error": "It was within 1.5 GPa of VASP's in 19 films. It depends on the quench, and isn't a prediction of a deposited film's stress.", "gpa": -1.5}, "thermal_conductivity": {"method": "Calculated by the harmonic theory of Allen and Feldman, in r²SCAN+rVV10 without spin, by our plane-wave PAW DFT code. That relaxed the cell's atoms again at its volume, to 0.003 eV/Å, and found its force constants by perturbation theory, at 500 eV and the k-point (¼, ¼, ¼). They were interpolated to 4×4×4 wavevectors. The long-ranged forces of the Born charges are left out in this cell, where the filled and empty levels at that k-point, which may be a defect's, lie within 0.5 eV, and the levels there are smeared by 0.05 eV. A mode's diffusivity sums its couplings to the others by the heat flux, and we gave that sum's delta function a Gaussian's standard deviation of 1.5 meV, which is four spacings of the lower half of the modes. The modes have Bose–Einstein statistics, and the structure is frozen at every temperature. Anharmonicity, the long free paths of sound waves, any electrons' heat and a film's interfaces are left out.", "known_error": "It failed its check, and can read far too low. For 17 films of silicon nitride, silicon and carbon at room temperature, it gave a median 0.7 of the measured value, and 0.4 to 1.0 for eight in ten. It told them apart no better than one constant does. Hydrogenated silicon came out at a third of the measured value, and a bulk diamond-like carbon at under a tenth. Three carbon films read 0.8 to 1.5 at room temperature, and 0.4 to 0.9 at 100 K.", "at_300_k_w_per_m_k": 0.669, "along_x_y_and_z_at_300_k_w_per_m_k": [0.664, 0.591, 0.75], "by_temperature_w_per_m_k": {"100 K": 0.326, "150 K": 0.466, "200 K": 0.56, "250 K": 0.624, "300 K": 0.669, "400 K": 0.726, "500 K": 0.759, "600 K": 0.779}}, "run_times": ["r²SCAN+rVV10 relaxation, perturbation theory and Allen–Feldman sums in our DFT code (124 atoms): 1,620 s on 16 vCPUs (AMD EPYC)."]}